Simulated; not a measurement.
{"formula": "Pt2TiS6", "space_group": "C2/m", "property": "refractive index and optical absorption", "method": {"name": "r²SCAN+rVV10 by independent particles, moved to HSE06's gap, without excitons, local fields, phonons or spin–orbit coupling", "program": "dft", "known_error": "In our tests on 54 crystals with direct gaps over 1.2 eV, it missed the refractive index measured below the gap by 3% on average, while Abbe numbers were about a quarter too high, and absorption near the edge was often only half the measured."}, "notes": ["Local fields would lower the index and the absorption most for light polarised perpendicular to its layers. In our tests on four layered semiconductors, that index less the one within the layers was 0.2 to 0.6 too high, so a large birefringence may be half the real one, and a small one many times too small or of the wrong sign. If p, d or f levels of Pt form a band edge, spin–orbit coupling mixes them, which can brighten a weak or forbidden transition, though not one that parity forbids, and can shrink the spread between polarisations.", "The onsets share the error of HSE06's gap. In our tests on nine compounds of Pd, Pt or Ir without moments, none an oxide, fluoride or chloride, HSE06 missed the measured gap by 0.3 eV on average, either way.", "Coordinates of k are in the reciprocal axes of the conventional cell."], "caution": "The crystal's structure or ground state is in some doubt; see the notes after the results.", "structure": {"cell": {"a": 11.653, "b": 3.495, "c": 9.791, "beta": 116.66}, "sites": [["Pt", "4i", 0.3363, 0, 0.6705], ["Ti", "2a", 0, 0, 0], ["S", "4i", 0.0065, 0, 0.2525], ["S", "4i", 0.3187, 0, 0.4195], ["S", "4i", 0.3371, 0, 0.9175]], "relaxed_in": "r²SCAN+rVV10", "starting_structure": "a calculated one from the Alexandria database"}, "values": {"refractive_index_at_long_wavelengths": 3.37, "electronic_permittivity": 11.5, "refractive_index_at_589_nm": 3.66, "refractive_index_at_589_nm_by_polarisation": {"along b": 2.84, "at 13° from a": 3.49, "at 39° from c": 4.63}, "birefringence_at_long_wavelengths": 0.789, "birefringence_at_589_nm": 1.786, "abbe_number": null, "onset_of_direct_absorption_at_1_per_μm_eV": 1.66, "onset_above_band_gap_eV": 0.26, "onset_of_direct_absorption_at_10_per_μm_eV": 1.76, "direct_absorption_at_589_nm_per_μm": 20, "efficiency_of_an_ideal_solar_cell_0.5_μm_thick_by_direct_absorption_percent": 26.8}, "ground_state": {"method": "r²SCAN+rVV10", "program": "dft", "energy_above_hull_meV_per_atom": 49, "magnetic_order": "none"}, "notes_on_the_results": {"notes": ["Every transition is moved up by 0.69 eV, which makes the least direct gap 1.42 eV, as in HSE06. The band gap in HSE06 is 1.40 eV, and without phonons nothing is absorbed between the two.", "The transition across r²SCAN+rVV10's least direct gap, at the zone-boundary point k = (1, 0, 0), is weak: its Kane energy 2|p|²/m is 0.07 eV, as a mean over polarisations. The first transition at that point whose mean Kane energy is 1 eV or more lies 0.33 eV higher.", "Some polarisation reaches 1 per μm at 1.47 eV, and at 1.88 eV all of them do, a spread of 0.41 eV. The first polarisation lies nearly perpendicular to the ab plane and the last at 24° from c, 61° apart.", "Up to 8 eV, the mean ε₂, smoothed, has peaks of 8.0 at 1.9 eV and 15 at 3.5 eV.", "Light of 589 nm lies above the direct gap, so the index there is the real part of a complex one, which we haven't tested and which can change fast with the wavelength. The mean index doesn't rise from 656 nm to 486, where it is 4.26 and 3.78, so it has no Abbe number.", "The mean indices, the absorption, its onsets and the efficiency are from n and k averaged over the three principal polarisations, whose permittivities are the eigenvalues of the complex tensor. The electronic permittivity is the mean of those eigenvalues in the static limit, and so needn't be the mean index squared. At 589 nm the three polarisations have indices of 2.84, 3.51 and 4.61, and coefficients 4πk/λ of 42, 6.0 and 11 per μm. The principal polarisations aren't all linear here, so their indices differ from those of linear ones, which give the birefringence. The onsets that are given for single polarisations are for linear ones, which needn't be these. Where the polarisations differ much, a real film or powder can be far from their mean, depending on its grains' size and orientation.", "Sunlight (AM1.5G) offers 32.8 mA/cm² above the band gap of 1.40 eV, of which a film 500 nm thick on a mirror, with no reflection at its front, absorbs 26.5. With only the radiative loss of a perfect absorber with that gap, a film's efficiency would be 26.8%.", "The remaining notes are on the crystal's structure and ground state.", "At its size, the gap in r²SCAN+rVV10 is typically 20 to 40% too narrow, by our tests, and can be under half the real one."]}, "run_times": {"this_property": ["HSE06 single point with band energies (9 atoms, 108 k-points, bands at 7 k-points): 39 s on 16 vCPUs (AMD EPYC).", "r²SCAN+rVV10 single point with independent-particle optics, 2 runs (9 atoms, 180 k-points): 29 s (1 k-point for the optics, 29 empty bands) and 10 min (50 empty bands) on 4 vCPUs (AMD EPYC).", "Together these used 52 vCPU-minutes."]}}